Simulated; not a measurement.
{"series": "Ions by the loss of O from MOBr2, in the gas", "what_changes": "the central atom, M", "about": "These values are gathered from the members' own records, and the series may have further members that aren't given here. A pair of members is compared in the methods that have both. The methods disagree on it if two put it in opposite orders, each by more than any stated margin, and it's otherwise too close to tell if one is within that margin. Signs are counted likewise. A percentage is null where the mean size is within the margin. Agreement between methods doesn't show that they're right.", "quantities": [{"quantity": "the threshold at 0 K of dissociative attachment, with the electron on what is lost, in eV", "methods_and_checks": ["A threshold is the least energy that an electron has to bring for the parts at rest, with no barrier or resonance calculated, and a negative one means that the step gives out energy. Single points in PySCF, in a triple-zeta basis with diffuse functions (quadruple zeta for CCSD(T)), on ωB97X-D3(BJ) structures, with a shared spin–orbit shift and, unless the value is vertical, zero-point energy. A member may never have been made. Each ion has the lowest form that any start reached. Other isomers weren't searched for, and may lie lower. Thresholds of attachment aren't checked against measurements."], "members": [{"member": "e⁻ + TiOBr2 → TiBr2 + O⁻", "note": "ωB97M-V is 0.68 eV from CCSD(T) for this value, so the main value is unsure. CCSD(T) is unsure, since its triples move it by 0.97 eV for this value.", "ωB97M-V": 4.75, "PBE0-D3(BJ)": 4.91, "r²SCAN-D4": 5.34, "B2GP-PLYP-D3(BJ)": 5.47, "CCSD(T)": 5.43}, {"member": "e⁻ + ZrOBr2 → ZrBr2 + O⁻", "ωB97M-V": 6.09, "PBE0-D3(BJ)": 6.02, "r²SCAN-D4": 6.09, "B2GP-PLYP-D3(BJ)": 6.34, "CCSD(T)": 6.33}, {"member": "e⁻ + HfOBr2 → HfBr2 + O⁻", "note": "In ωB97M-V, HfBr2 is a mixture of spins (⟨S²⟩ is 0.19, against 0.00 for a pure singlet), and no energy is corrected for that.", "ωB97M-V": 5.69, "PBE0-D3(BJ)": 5.86, "r²SCAN-D4": 6.02, "B2GP-PLYP-D3(BJ)": 6.05, "CCSD(T)": 5.94}, {"member": "e⁻ + VOBr2 → VBr2 + O⁻", "note": "ωB97M-V is 0.71 eV from CCSD(T) for this value, so the main value is unsure. CCSD(T) is unsure, since its triples move it by 1.17 eV for this value.", "ωB97M-V": 3.97, "PBE0-D3(BJ)": 4.14, "r²SCAN-D4": 4.74, "B2GP-PLYP-D3(BJ)": 4.83, "CCSD(T)": 4.68}, {"member": "e⁻ + NbOBr2 → NbBr2 + O⁻", "ωB97M-V": 5.77, "PBE0-D3(BJ)": 5.76, "r²SCAN-D4": 5.98, "B2GP-PLYP-D3(BJ)": 6.17, "CCSD(T)": 6.08}, {"member": "e⁻ + TaOBr2 → TaBr2 + O⁻", "note": "The doublet of TaBr2 lies too close to its quartet to be sure of its spin.", "ωB97M-V": 6.59, "PBE0-D3(BJ)": 6.55, "r²SCAN-D4": 6.77, "B2GP-PLYP-D3(BJ)": 6.92, "CCSD(T)": 6.77}, {"member": "e⁻ + CrOBr2 → CrBr2 + O⁻", "note": "ωB97M-V is 0.73 eV from CCSD(T) for this value, so the main value is unsure. CCSD(T) is unsure, since its triples move it by 1.21 eV for this value. Its own record has more doubts.", "ωB97M-V": 2.86, "PBE0-D3(BJ)": 3.05, "r²SCAN-D4": 3.72, "B2GP-PLYP-D3(BJ)": 3.5, "CCSD(T)": 3.59}, {"member": "e⁻ + MoOBr2 → MoBr2 + O⁻", "note": "ωB97M-V is 0.36 eV from CCSD(T) for this value, so the main value is unsure.", "ωB97M-V": 5.03, "PBE0-D3(BJ)": 5.05, "r²SCAN-D4": 5.26, "B2GP-PLYP-D3(BJ)": 5.52, "CCSD(T)": 5.39}, {"member": "e⁻ + WOBr2 → WBr2 + O⁻", "note": "The singlet of WOBr2 lies too close to its triplet to be sure of its spin.", "ωB97M-V": 6.1, "PBE0-D3(BJ)": 6.12, "r²SCAN-D4": 6.34, "B2GP-PLYP-D3(BJ)": 6.54, "CCSD(T)": 6.32}, {"member": "e⁻ + MnOBr2 → MnBr2 + O⁻", "note": "ωB97M-V is 0.35 eV from CCSD(T) for this value, so the main value is unsure. CCSD(T) is unsure, since its triples move it by 0.91 eV for this value. Its own record has more doubts.", "ωB97M-V": 0.65, "PBE0-D3(BJ)": 0.92, "r²SCAN-D4": 1.82, "B2GP-PLYP-D3(BJ)": 0.24, "CCSD(T)": 1.0}, {"member": "e⁻ + FeOBr2 → FeBr2 + O⁻", "note": "ωB97M-V is 0.71 eV from CCSD(T) for this value, so the main value is unsure. CCSD(T) is unsure, since its triples move it by 0.84 eV for this value. Its own record has more doubts.", "ωB97M-V": 0.4, "PBE0-D3(BJ)": 0.84, "r²SCAN-D4": 1.86, "B2GP-PLYP-D3(BJ)": 0.03, "CCSD(T)": 1.11}, {"member": "e⁻ + RuOBr2 → RuBr2 + O⁻", "note": "The methods disagree on the spin of RuOBr2: the triplet is lower in r²SCAN-D4, by up to 0.03 eV. The relaxed RuOBr2 is taken as the singlet in every method. ωB97M-V is 0.44 eV from CCSD(T) for this value, so the main value is unsure. Its own record has more doubts.", "ωB97M-V": 2.62, "PBE0-D3(BJ)": 2.74, "r²SCAN-D4": 3.17, "B2GP-PLYP-D3(BJ)": 3.46, "CCSD(T)": 3.06}, {"member": "e⁻ + CoOBr2 → CoBr2 + O⁻", "note": "ωB97M-V is 0.81 eV from CCSD(T) for this value, so the main value is unsure. CCSD(T) is unsure, since its triples move it by 0.96 eV for this value.", "ωB97M-V": -0.1, "PBE0-D3(BJ)": 0.39, "r²SCAN-D4": 1.48, "B2GP-PLYP-D3(BJ)": -0.23, "CCSD(T)": 0.71}, {"member": "e⁻ + RhOBr2 → RhBr2 + O⁻", "note": "ωB97M-V is 0.66 eV from CCSD(T) for this value, so the main value is unsure. CCSD(T) is unsure, since its triples move it by 0.80 eV for this value.", "ωB97M-V": 1.75, "PBE0-D3(BJ)": 2.1, "r²SCAN-D4": 2.64, "B2GP-PLYP-D3(BJ)": 2.83, "CCSD(T)": 2.41}, {"member": "e⁻ + IrOBr2 → IrBr2 + O⁻", "note": "ωB97M-V is 0.39 eV from CCSD(T) for this value, so the main value is unsure.", "ωB97M-V": 2.57, "PBE0-D3(BJ)": 2.91, "r²SCAN-D4": 3.2, "B2GP-PLYP-D3(BJ)": 3.3, "CCSD(T)": 2.96}, {"member": "e⁻ + PtOBr2 → PtBr2 + O⁻", "note": "The methods disagree on the spin of PtOBr2: the singlet is lower in B2GP-PLYP-D3(BJ), by up to 0.18 eV. The relaxed PtOBr2 is taken as the triplet in every method.", "ωB97M-V": 0.92, "PBE0-D3(BJ)": 1.19, "r²SCAN-D4": 1.5, "B2GP-PLYP-D3(BJ)": 1.27, "CCSD(T)": 1.13}, {"member": "e⁻ + COBr2 → CBr2 + O⁻", "ωB97M-V": 5.84, "PBE0-D3(BJ)": 5.96, "r²SCAN-D4": 5.9, "B2GP-PLYP-D3(BJ)": 5.91, "CCSD(T)": 5.78}, {"member": "e⁻ + SiOBr2 → SiBr2 + O⁻", "ωB97M-V": 3.88, "PBE0-D3(BJ)": 3.95, "r²SCAN-D4": 4.11, "B2GP-PLYP-D3(BJ)": 4.08, "CCSD(T)": 4.06}, {"member": "e⁻ + GeOBr2 → GeBr2 + O⁻", "note": "ωB97M-V is 0.35 eV from CCSD(T) for this value, so the main value is unsure.", "ωB97M-V": 1.77, "PBE0-D3(BJ)": 1.89, "r²SCAN-D4": 2.03, "B2GP-PLYP-D3(BJ)": 2.06, "CCSD(T)": 2.12}, {"member": "e⁻ + SnOBr2 → SnBr2 + O⁻", "ωB97M-V": 0.82, "PBE0-D3(BJ)": 0.91, "r²SCAN-D4": 1.06, "B2GP-PLYP-D3(BJ)": 1.0, "CCSD(T)": 1.1}, {"member": "e⁻ + POBr2 → PBr2 + O⁻", "ωB97M-V": 3.34, "PBE0-D3(BJ)": 3.41, "r²SCAN-D4": 3.53, "B2GP-PLYP-D3(BJ)": 3.42, "CCSD(T)": 3.41}, {"member": "e⁻ + AsOBr2 → AsBr2 + O⁻", "ωB97M-V": 1.79, "PBE0-D3(BJ)": 1.93, "r²SCAN-D4": 2.08, "B2GP-PLYP-D3(BJ)": 1.85, "CCSD(T)": 1.98}, {"member": "e⁻ + SbOBr2 → SbBr2 + O⁻", "ωB97M-V": 1.42, "PBE0-D3(BJ)": 1.53, "r²SCAN-D4": 1.62, "B2GP-PLYP-D3(BJ)": 1.42, "CCSD(T)": 1.52}, {"member": "e⁻ + SOBr2 → SBr2 + O⁻", "ωB97M-V": 2.66, "PBE0-D3(BJ)": 2.87, "r²SCAN-D4": 3.06, "B2GP-PLYP-D3(BJ)": 2.79, "CCSD(T)": 2.74}, {"member": "e⁻ + SeOBr2 → SeBr2 + O⁻", "ωB97M-V": 1.91, "PBE0-D3(BJ)": 2.16, "r²SCAN-D4": 2.37, "B2GP-PLYP-D3(BJ)": 2.16, "CCSD(T)": 2.15}, {"member": "e⁻ + TeOBr2 → TeBr2 + O⁻", "ωB97M-V": 1.92, "PBE0-D3(BJ)": 2.13, "r²SCAN-D4": 2.36, "B2GP-PLYP-D3(BJ)": 2.2, "CCSD(T)": 2.23}], "agreement": {"margin": 0.05, "all methods": {"on_each_member's_sign": {"agree": 24, "disagree": 1, "too_close_to_tell": 1}, "on_each_pair's_order": {"agree": 296, "disagree": 18, "too_close_to_tell": 11}}, "PBE0-D3(BJ) against ωB97M-V": {"on_each_member's_sign": {"agree": 25, "disagree": 1}, "on_each_pair's_order": {"agree": 314, "disagree": 1, "too_close_to_tell": 10}, "mean_difference": 0.165, "mean_absolute_difference_as_percent_of_the_mean_size": 5.6, "mean_absolute_difference_in_changes_between_members_as_percent_of_their_mean_size": 6.7}, "r²SCAN-D4 against ωB97M-V": {"on_each_member's_sign": {"agree": 25, "disagree": 1}, "on_each_pair's_order": {"agree": 301, "disagree": 14, "too_close_to_tell": 10}, "mean_difference": 0.502, "mean_absolute_difference_as_percent_of_the_mean_size": 16.1, "mean_absolute_difference_in_changes_between_members_as_percent_of_their_mean_size": 18.3}, "B2GP-PLYP-D3(BJ) against ωB97M-V": {"on_each_member's_sign": {"agree": 25, "disagree": 0, "too_close_to_tell": 1}, "on_each_pair's_order": {"agree": 308, "disagree": 6, "too_close_to_tell": 11}, "mean_difference": 0.312, "mean_absolute_difference_as_percent_of_the_mean_size": 12.2, "mean_absolute_difference_in_changes_between_members_as_percent_of_their_mean_size": 17.1}, "CCSD(T) against ωB97M-V": {"on_each_member's_sign": {"agree": 25, "disagree": 1}, "on_each_pair's_order": {"agree": 306, "disagree": 7, "too_close_to_tell": 12}, "mean_difference": 0.346, "mean_absolute_difference_as_percent_of_the_mean_size": 11.2, "mean_absolute_difference_in_changes_between_members_as_percent_of_their_mean_size": 11.1}}}, {"quantity": "the threshold at 0 K of dissociative ionisation, in eV", "methods_and_checks": ["A threshold is the least energy that an electron has to bring for the parts at rest, with no barrier or resonance calculated, and a negative one means that the step gives out energy. Single points in PySCF, in a triple-zeta basis with diffuse functions (quadruple zeta for CCSD(T)), on ωB97X-D3(BJ) structures, with a shared spin–orbit shift and, unless the value is vertical, zero-point energy. A member may never have been made. Each ion has the lowest form that any start reached. Other isomers weren't searched for, and may lie lower. The check that follows covers only the members that are marked as within it. On 16 measured thresholds of dissociative ionisation (of halomethanes, three hydrides and three carbonyls), ωB97M-V is off by a mean of 0.25 eV (2.1%), which passes the limit of 3% that was set beforehand, as do its trends."], "members": [{"member": "e⁻ + TiOBr2 → TiBr2⁺ + O + 2 e⁻", "note": "ωB97M-V is 0.49 eV from CCSD(T) for this value, so the main value is unsure. CCSD(T) is unsure, since its triples move it by 0.73 eV for this value.", "ωB97M-V": 14.33, "PBE0-D3(BJ)": 14.24, "r²SCAN-D4": 14.63, "B2GP-PLYP-D3(BJ)": 14.81, "CCSD(T)": 14.82}, {"member": "e⁻ + ZrOBr2 → ZrBr2⁺ + O + 2 e⁻", "ωB97M-V": 14.71, "PBE0-D3(BJ)": 14.51, "r²SCAN-D4": 14.68, "B2GP-PLYP-D3(BJ)": 14.83, "CCSD(T)": 14.9}, {"member": "e⁻ + HfOBr2 → HfBr2⁺ + O + 2 e⁻", "ωB97M-V": 14.73, "PBE0-D3(BJ)": 14.52, "r²SCAN-D4": 14.75, "B2GP-PLYP-D3(BJ)": 14.75, "CCSD(T)": 14.83}, {"member": "e⁻ + VOBr2 → VBr2⁺ + O + 2 e⁻", "note": "ωB97M-V is 0.48 eV from CCSD(T) for this value, so the main value is unsure. CCSD(T) is unsure, since its triples move it by 0.80 eV for this value.", "ωB97M-V": 14.46, "PBE0-D3(BJ)": 14.34, "r²SCAN-D4": 14.8, "B2GP-PLYP-D3(BJ)": 15.03, "CCSD(T)": 14.93}, {"member": "e⁻ + NbOBr2 → NbBr2⁺ + O + 2 e⁻", "ωB97M-V": 15.16, "PBE0-D3(BJ)": 15.01, "r²SCAN-D4": 15.28, "B2GP-PLYP-D3(BJ)": 15.37, "CCSD(T)": 15.44}, {"member": "e⁻ + TaOBr2 → TaBr2⁺ + O + 2 e⁻", "ωB97M-V": 15.64, "PBE0-D3(BJ)": 15.5, "r²SCAN-D4": 15.77, "B2GP-PLYP-D3(BJ)": 15.8, "CCSD(T)": 15.82}, {"member": "e⁻ + CrOBr2 → CrBr2⁺ + O + 2 e⁻", "note": "ωB97M-V is 0.45 eV from CCSD(T) for this value, so the main value is unsure. CCSD(T) is unsure, since its triples move it by 0.83 eV for this value. Its own record has more doubts.", "ωB97M-V": 13.9, "PBE0-D3(BJ)": 13.76, "r²SCAN-D4": 14.22, "B2GP-PLYP-D3(BJ)": 14.13, "CCSD(T)": 14.35}, {"member": "e⁻ + MoOBr2 → MoBr2⁺ + O + 2 e⁻", "ωB97M-V": 15.04, "PBE0-D3(BJ)": 14.84, "r²SCAN-D4": 15.06, "B2GP-PLYP-D3(BJ)": 15.21, "CCSD(T)": 15.2}, {"member": "e⁻ + WOBr2 → WBr2⁺ + O + 2 e⁻", "note": "The singlet of WOBr2 lies too close to its triplet to be sure of its spin.", "ωB97M-V": 15.51, "PBE0-D3(BJ)": 15.34, "r²SCAN-D4": 15.58, "B2GP-PLYP-D3(BJ)": 15.66, "CCSD(T)": 15.55}, {"member": "e⁻ + MnOBr2 → MnBr2⁺ + O + 2 e⁻", "note": "ωB97M-V is 0.41 eV from CCSD(T) for this value, so the main value is unsure. CCSD(T) is unsure, since its triples move it by 1.01 eV for this value. Its own record has more doubts.", "ωB97M-V": 12.4, "PBE0-D3(BJ)": 12.43, "r²SCAN-D4": 13.37, "B2GP-PLYP-D3(BJ)": 11.94, "CCSD(T)": 12.81}, {"member": "e⁻ + FeOBr2 → FeBr2⁺ + O + 2 e⁻", "note": "The double hybrid lies 0.62 eV outside the other functionals' range for this value. Either side may be wrong, as where one determinant describes a species badly. In the reference determinant of B2GP-PLYP-D3(BJ), FeOBr2 is a mixture of spins (⟨S²⟩ is 6.63, against 6.00 for a pure quintet), which makes B2GP-PLYP-D3(BJ) less sure.", "ωB97M-V": 11.9, "PBE0-D3(BJ)": 11.87, "r²SCAN-D4": 12.55, "B2GP-PLYP-D3(BJ)": 11.25, "CCSD(T)": 12.24}, {"member": "e⁻ + RuOBr2 → RuBr2⁺ + O + 2 e⁻", "note": "The methods disagree on the spin of RuOBr2: the triplet is lower in r²SCAN-D4, by up to 0.03 eV. The relaxed RuOBr2 is taken as the singlet in every method. The methods disagree on the spin of RuBr2⁺: the sextet is lower in r²SCAN-D4, by up to 0.02 eV. The relaxed RuBr2⁺ is taken as the quartet in every method. Its own record has more doubts.", "ωB97M-V": 13.5, "PBE0-D3(BJ)": 13.36, "r²SCAN-D4": 13.69, "B2GP-PLYP-D3(BJ)": 14.04, "CCSD(T)": 13.79}, {"member": "e⁻ + CoOBr2 → CoBr2⁺ + O + 2 e⁻", "note": "ωB97M-V is 0.45 eV from CCSD(T) for this value, so the main value is unsure. CCSD(T) is unsure, since its triples move it by 0.67 eV for this value. Its own record has more doubts.", "ωB97M-V": 11.82, "PBE0-D3(BJ)": 11.72, "r²SCAN-D4": 12.5, "B2GP-PLYP-D3(BJ)": 11.19, "CCSD(T)": 12.28}, {"member": "e⁻ + RhOBr2 → RhBr2⁺ + O + 2 e⁻", "note": "The methods disagree on the spin of RhBr2⁺: the singlet is lower in B2GP-PLYP-D3(BJ), by up to 0.17 eV. The relaxed RhBr2⁺ is taken as the triplet in every method. The methods disagree on the spin of RhBr2⁺: the quintet is lower in PBE0-D3(BJ) and r²SCAN-D4, by up to 0.16 eV. The relaxed RhBr2⁺ is taken as the triplet in every method. Its own record has more doubts.", "ωB97M-V": 12.91, "PBE0-D3(BJ)": 13.01, "r²SCAN-D4": 13.49, "B2GP-PLYP-D3(BJ)": 13.7, "CCSD(T)": 13.29}, {"member": "e⁻ + IrOBr2 → IrBr2⁺ + O + 2 e⁻", "note": "CCSD(T) is unsure, since its triples move it by 0.67 eV for this value. The triplet of IrBr2⁺ lies too close to its quintet to be sure of its spin.", "ωB97M-V": 13.8, "PBE0-D3(BJ)": 13.71, "r²SCAN-D4": 14.07, "B2GP-PLYP-D3(BJ)": 14.18, "CCSD(T)": 14.02}, {"member": "e⁻ + PtOBr2 → PtBr2⁺ + O + 2 e⁻", "note": "The methods disagree on the spin of PtOBr2: the singlet is lower in B2GP-PLYP-D3(BJ), by up to 0.18 eV. The relaxed PtOBr2 is taken as the triplet in every method. The methods disagree on the spin of PtBr2⁺: the quartet is lower in PBE0-D3(BJ) and r²SCAN-D4, by up to 0.10 eV. The relaxed PtBr2⁺ is taken as the doublet in every method.", "ωB97M-V": 12.49, "PBE0-D3(BJ)": 12.58, "r²SCAN-D4": 13.01, "B2GP-PLYP-D3(BJ)": 12.52, "CCSD(T)": 12.57}, {"member": "e⁻ + COBr2 → CBr2⁺ + O + 2 e⁻", "ωB97M-V": 16.11, "PBE0-D3(BJ)": 15.95, "r²SCAN-D4": 15.97, "B2GP-PLYP-D3(BJ)": 15.93, "CCSD(T)": 16.01}, {"member": "e⁻ + SiOBr2 → SiBr2⁺ + O + 2 e⁻", "ωB97M-V": 14.63, "PBE0-D3(BJ)": 14.42, "r²SCAN-D4": 14.59, "B2GP-PLYP-D3(BJ)": 14.6, "CCSD(T)": 14.72}, {"member": "e⁻ + GeOBr2 → GeBr2⁺ + O + 2 e⁻", "ωB97M-V": 12.88, "PBE0-D3(BJ)": 12.79, "r²SCAN-D4": 13.03, "B2GP-PLYP-D3(BJ)": 13.01, "CCSD(T)": 13.17}, {"member": "e⁻ + SnOBr2 → SnBr2⁺ + O + 2 e⁻", "ωB97M-V": 11.77, "PBE0-D3(BJ)": 11.66, "r²SCAN-D4": 11.91, "B2GP-PLYP-D3(BJ)": 11.86, "CCSD(T)": 12.03}, {"member": "e⁻ + POBr2 → PBr2⁺ + O + 2 e⁻", "ωB97M-V": 13.17, "PBE0-D3(BJ)": 13.27, "r²SCAN-D4": 13.49, "B2GP-PLYP-D3(BJ)": 13.19, "CCSD(T)": 13.21}, {"member": "e⁻ + AsOBr2 → AsBr2⁺ + O + 2 e⁻", "ωB97M-V": 11.67, "PBE0-D3(BJ)": 11.71, "r²SCAN-D4": 11.96, "B2GP-PLYP-D3(BJ)": 11.57, "CCSD(T)": 11.75}, {"member": "e⁻ + SbOBr2 → SbBr2⁺ + O + 2 e⁻", "ωB97M-V": 11.04, "PBE0-D3(BJ)": 10.99, "r²SCAN-D4": 11.21, "B2GP-PLYP-D3(BJ)": 10.84, "CCSD(T)": 10.98}, {"member": "e⁻ + SOBr2 → SBr2⁺ + O + 2 e⁻", "ωB97M-V": 13.29, "PBE0-D3(BJ)": 13.24, "r²SCAN-D4": 13.44, "B2GP-PLYP-D3(BJ)": 13.25, "CCSD(T)": 13.34}, {"member": "e⁻ + SeOBr2 → SeBr2⁺ + O + 2 e⁻", "ωB97M-V": 12.34, "PBE0-D3(BJ)": 12.34, "r²SCAN-D4": 12.59, "B2GP-PLYP-D3(BJ)": 12.42, "CCSD(T)": 12.53}, {"member": "e⁻ + TeOBr2 → TeBr2⁺ + O + 2 e⁻", "ωB97M-V": 11.97, "PBE0-D3(BJ)": 11.95, "r²SCAN-D4": 12.21, "B2GP-PLYP-D3(BJ)": 12.07, "CCSD(T)": 12.2}], "agreement": {"margin": 0.05, "all methods": {"on_each_member's_sign": {"agree": 26, "disagree": 0}, "on_each_pair's_order": {"agree": 297, "disagree": 18, "too_close_to_tell": 10}}, "PBE0-D3(BJ) against ωB97M-V": {"on_each_member's_sign": {"agree": 26, "disagree": 0}, "on_each_pair's_order": {"agree": 318, "disagree": 0, "too_close_to_tell": 7}, "mean_difference": -0.0812, "mean_absolute_difference_as_percent_of_the_mean_size": 0.8, "mean_absolute_difference_in_changes_between_members_as_percent_of_their_mean_size": 6.6}, "r²SCAN-D4 against ωB97M-V": {"on_each_member's_sign": {"agree": 26, "disagree": 0}, "on_each_pair's_order": {"agree": 306, "disagree": 6, "too_close_to_tell": 13}, "mean_difference": 0.257, "mean_absolute_difference_as_percent_of_the_mean_size": 2.0, "mean_absolute_difference_in_changes_between_members_as_percent_of_their_mean_size": 16.5}, "B2GP-PLYP-D3(BJ) against ωB97M-V": {"on_each_member's_sign": {"agree": 26, "disagree": 0}, "on_each_pair's_order": {"agree": 308, "disagree": 12, "too_close_to_tell": 5}, "mean_difference": 0.0762, "mean_absolute_difference_as_percent_of_the_mean_size": 1.9, "mean_absolute_difference_in_changes_between_members_as_percent_of_their_mean_size": 22.1}, "CCSD(T) against ωB97M-V": {"on_each_member's_sign": {"agree": 26, "disagree": 0}, "on_each_pair's_order": {"agree": 309, "disagree": 6, "too_close_to_tell": 10}, "mean_difference": 0.216, "mean_absolute_difference_as_percent_of_the_mean_size": 1.7, "mean_absolute_difference_in_changes_between_members_as_percent_of_their_mean_size": 11.5}}}, {"quantity": "the threshold at 0 K of dissociative attachment, with the electron on what remains, in eV", "methods_and_checks": ["A threshold is the least energy that an electron has to bring for the parts at rest, with no barrier or resonance calculated, and a negative one means that the step gives out energy. Single points in PySCF, in a triple-zeta basis with diffuse functions (quadruple zeta for CCSD(T)), on ωB97X-D3(BJ) structures, with a shared spin–orbit shift and, unless the value is vertical, zero-point energy. A member may never have been made. Each ion has the lowest form that any start reached. Other isomers weren't searched for, and may lie lower. Thresholds of attachment aren't checked against measurements."], "members": [{"member": "e⁻ + TiOBr2 → TiBr2⁻ + O", "note": "The methods disagree on the spin of TiBr2⁻: in CCSD(T) the doublet, at the neutral's structure, is 0.09 eV below the relaxed quartet that is given, in electronic energy. The methods disagree on the spin of TiBr2⁻: the doublet is lower in ωB97M-V, by up to 0.08 eV. The relaxed TiBr2⁻ is taken as the quartet in every method. ωB97M-V is 0.70 eV from CCSD(T) for this value, so the main value is unsure. Its own record has more doubts.", "ωB97M-V": 4.81, "PBE0-D3(BJ)": 4.78, "r²SCAN-D4": 5.29, "B2GP-PLYP-D3(BJ)": 5.49, "CCSD(T)": 5.51}, {"member": "e⁻ + ZrOBr2 → ZrBr2⁻ + O", "note": "The methods disagree on the spin of ZrBr2⁻: the quartet is lower in PBE0-D3(BJ) and r²SCAN-D4, by up to 0.22 eV. The relaxed ZrBr2⁻ is taken as the doublet in every method.", "ωB97M-V": 5.92, "PBE0-D3(BJ)": 6.05, "r²SCAN-D4": 6.39, "B2GP-PLYP-D3(BJ)": 6.18, "CCSD(T)": 6.07}, {"member": "e⁻ + HfOBr2 → HfBr2⁻ + O", "ωB97M-V": 5.81, "PBE0-D3(BJ)": 5.88, "r²SCAN-D4": 6.21, "B2GP-PLYP-D3(BJ)": 6.0, "CCSD(T)": 5.89}, {"member": "e⁻ + VOBr2 → VBr2⁻ + O", "note": "ωB97M-V is 0.77 eV from CCSD(T) for this value, so the main value is unsure. CCSD(T) is unsure, since its triples move it by 1.36 eV for this value.", "ωB97M-V": 3.66, "PBE0-D3(BJ)": 3.68, "r²SCAN-D4": 4.48, "B2GP-PLYP-D3(BJ)": 4.45, "CCSD(T)": 4.43}, {"member": "e⁻ + NbOBr2 → NbBr2⁻ + O", "note": "CCSD(T) is unsure, since its triples move it by 0.74 eV for this value. The triplet of NbBr2⁻ lies too close to its quintet to be sure of its spin.", "ωB97M-V": 5.58, "PBE0-D3(BJ)": 5.44, "r²SCAN-D4": 5.81, "B2GP-PLYP-D3(BJ)": 5.98, "CCSD(T)": 5.86}, {"member": "e⁻ + TaOBr2 → TaBr2⁻ + O", "note": "The methods disagree on the spin of TaBr2⁻: the singlet is lower in r²SCAN-D4, by up to 0.07 eV. The relaxed TaBr2⁻ is taken as the triplet in every method.", "ωB97M-V": 6.17, "PBE0-D3(BJ)": 6.4, "r²SCAN-D4": 6.87, "B2GP-PLYP-D3(BJ)": 6.57, "CCSD(T)": 6.38}, {"member": "e⁻ + CrOBr2 → CrBr2⁻ + O", "note": "ωB97M-V is 0.69 eV from CCSD(T) for this value, so the main value is unsure. CCSD(T) is unsure, since its triples move it by 1.40 eV for this value. Its own record has more doubts.", "ωB97M-V": 1.58, "PBE0-D3(BJ)": 1.65, "r²SCAN-D4": 2.49, "B2GP-PLYP-D3(BJ)": 2.07, "CCSD(T)": 2.27}, {"member": "e⁻ + MoOBr2 → MoBr2⁻ + O", "note": "CCSD(T) is unsure, since its triples move it by 0.85 eV for this value.", "ωB97M-V": 3.91, "PBE0-D3(BJ)": 3.83, "r²SCAN-D4": 4.22, "B2GP-PLYP-D3(BJ)": 4.33, "CCSD(T)": 4.1}, {"member": "e⁻ + WOBr2 → WBr2⁻ + O", "note": "CCSD(T) is unsure, since its triples move it by 0.68 eV for this value. The singlet of WOBr2 lies too close to its triplet to be sure of its spin. Its own record has more doubts.", "ωB97M-V": 5.57, "PBE0-D3(BJ)": 5.43, "r²SCAN-D4": 5.82, "B2GP-PLYP-D3(BJ)": 5.95, "CCSD(T)": 5.62}, {"member": "e⁻ + MnOBr2 → MnBr2⁻ + O", "note": "ωB97M-V is 0.54 eV from CCSD(T) for this value, so the main value is unsure. CCSD(T) is unsure, since its triples move it by 0.90 eV for this value. Its own record has more doubts.", "ωB97M-V": 0.41, "PBE0-D3(BJ)": 0.88, "r²SCAN-D4": 1.9, "B2GP-PLYP-D3(BJ)": 0.26, "CCSD(T)": 0.96}, {"member": "e⁻ + FeOBr2 → FeBr2⁻ + O", "note": "ωB97M-V is 0.82 eV from CCSD(T) for this value, so the main value is unsure. CCSD(T) is unsure, since its triples move it by 0.79 eV for this value. Its own record has more doubts.", "ωB97M-V": -0.41, "PBE0-D3(BJ)": 0.17, "r²SCAN-D4": 1.16, "B2GP-PLYP-D3(BJ)": -0.71, "CCSD(T)": 0.41}, {"member": "e⁻ + RuOBr2 → RuBr2⁻ + O", "note": "The methods disagree on the spin of RuOBr2: the triplet is lower in r²SCAN-D4, by up to 0.03 eV. The relaxed RuOBr2 is taken as the singlet in every method. ωB97M-V is 0.46 eV from CCSD(T) for this value, so the main value is unsure. Its own record has more doubts.", "ωB97M-V": 1.19, "PBE0-D3(BJ)": 1.5, "r²SCAN-D4": 2.09, "B2GP-PLYP-D3(BJ)": 2.03, "CCSD(T)": 1.65}, {"member": "e⁻ + CoOBr2 → CoBr2⁻ + O", "note": "ωB97M-V is 0.78 eV from CCSD(T) for this value, so the main value is unsure. CCSD(T) is unsure, since its triples move it by 0.89 eV for this value.", "ωB97M-V": -1.3, "PBE0-D3(BJ)": -0.78, "r²SCAN-D4": 0.36, "B2GP-PLYP-D3(BJ)": -1.76, "CCSD(T)": -0.52}, {"member": "e⁻ + RhOBr2 → RhBr2⁻ + O", "note": "ωB97M-V is 0.59 eV from CCSD(T) for this value, so the main value is unsure. CCSD(T) is unsure, since its triples move it by 1.03 eV for this value.", "ωB97M-V": -0.33, "PBE0-D3(BJ)": 0.16, "r²SCAN-D4": 0.86, "B2GP-PLYP-D3(BJ)": 0.62, "CCSD(T)": 0.26}, {"member": "e⁻ + IrOBr2 → IrBr2⁻ + O", "note": "CCSD(T) is unsure, since its triples move it by 0.75 eV for this value. The spin–orbit shift, which is only rough for a transition metal's ions, is 0.34 eV for this value.", "ωB97M-V": 0.86, "PBE0-D3(BJ)": 1.24, "r²SCAN-D4": 1.73, "B2GP-PLYP-D3(BJ)": 1.52, "CCSD(T)": 1.19}, {"member": "e⁻ + PtOBr2 → PtBr2⁻ + O", "note": "The methods disagree on the spin of PtOBr2: the singlet is lower in B2GP-PLYP-D3(BJ), by up to 0.18 eV. The relaxed PtOBr2 is taken as the triplet in every method.", "ωB97M-V": -1.29, "PBE0-D3(BJ)": -0.86, "r²SCAN-D4": -0.25, "B2GP-PLYP-D3(BJ)": -0.93, "CCSD(T)": -1.1}, {"member": "e⁻ + COBr2 → CBr2⁻ + O", "ωB97M-V": 5.42, "PBE0-D3(BJ)": 5.31, "r²SCAN-D4": 5.3, "B2GP-PLYP-D3(BJ)": 5.33, "CCSD(T)": 5.25}, {"member": "e⁻ + SiOBr2 → SiBr2⁻ + O", "ωB97M-V": 4.0, "PBE0-D3(BJ)": 3.77, "r²SCAN-D4": 4.01, "B2GP-PLYP-D3(BJ)": 4.03, "CCSD(T)": 4.01}, {"member": "e⁻ + GeOBr2 → GeBr2⁻ + O", "ωB97M-V": 1.62, "PBE0-D3(BJ)": 1.61, "r²SCAN-D4": 1.83, "B2GP-PLYP-D3(BJ)": 1.84, "CCSD(T)": 1.87}, {"member": "e⁻ + SnOBr2 → SnBr2⁻ + O", "ωB97M-V": 0.55, "PBE0-D3(BJ)": 0.54, "r²SCAN-D4": 0.78, "B2GP-PLYP-D3(BJ)": 0.7, "CCSD(T)": 0.77}, {"member": "e⁻ + POBr2 → PBr2⁻ + O", "ωB97M-V": 2.97, "PBE0-D3(BJ)": 3.09, "r²SCAN-D4": 3.4, "B2GP-PLYP-D3(BJ)": 3.05, "CCSD(T)": 2.93}, {"member": "e⁻ + AsOBr2 → AsBr2⁻ + O", "note": "The methods disagree on the spin of AsBr2⁻: the triplet is lower in PBE0-D3(BJ) and r²SCAN-D4, by up to 0.12 eV. The relaxed AsBr2⁻ is taken as the singlet in every method.", "ωB97M-V": 1.35, "PBE0-D3(BJ)": 1.51, "r²SCAN-D4": 1.83, "B2GP-PLYP-D3(BJ)": 1.38, "CCSD(T)": 1.42}, {"member": "e⁻ + SbOBr2 → SbBr2⁻ + O", "note": "The methods disagree on the spin of SbBr2⁻: the singlet is lower in ωB97M-V, by up to 0.03 eV. The relaxed SbBr2⁻ is taken as the triplet in every method.", "ωB97M-V": 0.94, "PBE0-D3(BJ)": 0.92, "r²SCAN-D4": 1.12, "B2GP-PLYP-D3(BJ)": 0.84, "CCSD(T)": 0.92}, {"member": "e⁻ + SOBr2 → SBr2⁻ + O", "ωB97M-V": 2.0, "PBE0-D3(BJ)": 1.94, "r²SCAN-D4": 2.1, "B2GP-PLYP-D3(BJ)": 1.92, "CCSD(T)": 1.95}, {"member": "e⁻ + SeOBr2 → SeBr2⁻ + O", "ωB97M-V": 0.92, "PBE0-D3(BJ)": 0.98, "r²SCAN-D4": 1.19, "B2GP-PLYP-D3(BJ)": 1.03, "CCSD(T)": 1.09}, {"member": "e⁻ + TeOBr2 → TeBr2⁻ + O", "ωB97M-V": 0.68, "PBE0-D3(BJ)": 0.74, "r²SCAN-D4": 0.99, "B2GP-PLYP-D3(BJ)": 0.85, "CCSD(T)": 0.94}], "agreement": {"margin": 0.05, "all methods": {"on_each_member's_sign": {"agree": 23, "disagree": 3}, "on_each_pair's_order": {"agree": 291, "disagree": 24, "too_close_to_tell": 10}}, "PBE0-D3(BJ) against ωB97M-V": {"on_each_member's_sign": {"agree": 24, "disagree": 2}, "on_each_pair's_order": {"agree": 313, "disagree": 5, "too_close_to_tell": 7}, "mean_difference": 0.126, "mean_absolute_difference_as_percent_of_the_mean_size": 7.1, "mean_absolute_difference_in_changes_between_members_as_percent_of_their_mean_size": 9.4}, "r²SCAN-D4 against ωB97M-V": {"on_each_member's_sign": {"agree": 23, "disagree": 3}, "on_each_pair's_order": {"agree": 297, "disagree": 19, "too_close_to_tell": 9}, "mean_difference": 0.592, "mean_absolute_difference_as_percent_of_the_mean_size": 22.6, "mean_absolute_difference_in_changes_between_members_as_percent_of_their_mean_size": 19.7}, "B2GP-PLYP-D3(BJ) against ωB97M-V": {"on_each_member's_sign": {"agree": 25, "disagree": 1}, "on_each_pair's_order": {"agree": 305, "disagree": 12, "too_close_to_tell": 8}, "mean_difference": 0.247, "mean_absolute_difference_as_percent_of_the_mean_size": 12.7, "mean_absolute_difference_in_changes_between_members_as_percent_of_their_mean_size": 14.7}, "CCSD(T) against ωB97M-V": {"on_each_member's_sign": {"agree": 24, "disagree": 2}, "on_each_pair's_order": {"agree": 307, "disagree": 10, "too_close_to_tell": 8}, "mean_difference": 0.29, "mean_absolute_difference_as_percent_of_the_mean_size": 11.7, "mean_absolute_difference_in_changes_between_members_as_percent_of_their_mean_size": 11.9}}}]}